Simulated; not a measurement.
{"formula": "YSbSe3", "space_group": "R-3", "property": "effective masses", "method": {"name": "r²SCAN+rVV10 without spin–orbit coupling or phonons, as the bare bands' conductivity masses, averaged over each edge's carriers at 300 K", "program": "The DFT code and BoltzTraP2 26.3.1", "known_error": "In our tests against HSE06 with spin–orbit coupling, r²SCAN's mean masses were 8% off for the electrons of 12 semiconductors and 13% off for the holes of nine, which were mostly too light."}, "notes": ["A carrier's mass is the harmonic mean over directions.", "The distance to the next band is the least at one k-point, among the states within 0.1 eV of the edge.", "Spin–orbit coupling on its heavy atoms can change the masses markedly.", "Coordinates of k are in the reciprocal axes of the conventional cell.", "The remaining notes are on the crystal's structure and ground state.", "Without spin–orbit coupling, a narrow gap in r²SCAN+rVV10 of a compound of Sb, Te, Hg or Tl can be too wide as well as too narrow."], "structure": {"cell": {"a": 7.2, "c": 19.253}, "sites": [["Y", "6c", 0, 0, 0.1483], ["Sb", "6c", 0, 0, 0.3412], ["Se", "18f", 0.0014, 0.3011, 0.2488]], "relaxed_in": "r²SCAN+rVV10", "starting_structure": "a calculated one from the Alexandria database"}, "values": {"electron_mass_mₑ": 0.61, "electron_masses_by_direction_mₑ": {"in the ab plane": 0.9, "along c": 0.37}, "electron_density_of_states_mass_mₑ": 4.1, "effective_density_of_conduction_states_at_300_K_per_cm3": 2.1e+20, "conduction_bottom_at": "near k = (0.33, 0.11, 0.22)", "distance_to_the_next_conduction_band_eV": 0.01, "hole_mass_mₑ": 0.68, "hole_masses_by_direction_mₑ": {"in the ab plane": 0.96, "along c": 0.43}, "hole_density_of_states_mass_mₑ": 0.7, "effective_density_of_valence_states_at_300_K_per_cm3": 1.5e+19, "valence_top_at": "Γ", "distance_to_the_next_valence_band_eV": 0.82}, "ground_state": {"method": "r²SCAN+rVV10", "program": "dft", "energy_above_hull_meV_per_atom": 94, "magnetic_order": "none"}, "notes_on_the_results": {"notes": ["The remaining notes are on the crystal's structure and ground state.", "Another structure of this formula, one from Alexandria in space group P2_1/m, lies 64 meV per atom below the crystal."]}, "run_times": {"this_property": ["r²SCAN+rVV10 single point with band energies, 2 runs (10 atoms, 50 k-points): 9 s (bands at 1 k-point) and 17 s (bands at 40 k-points) on 4 vCPUs (AMD EPYC).", "r²SCAN+rVV10 single point with band energies, 5 runs (10 atoms, 50 k-points): from 15 s (bands at 320 k-points) to 26 s (bands at 269 k-points) on 16 vCPUs (AMD EPYC), summing to 1.7 min.", "BoltzTraP2, band interpolation and Boltzmann transport (10 atoms, 4 bands, 811 irreducible k-points): 27 s on 4 vCPUs (Intel Xeon).", "Together these used 31 vCPU-minutes."]}}